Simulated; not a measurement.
{"formula": "CePO4", "space_group": "P6_222", "property": "phonon spectrum", "method": {"name": "harmonic phonons by finite displacements in r²SCAN+U", "program": "The DFT code for the forces and phonopy 4.13 for the dynamical matrices, with our own scripts for the force constants, their interpolation and the sums", "known_error": "In our tests of r²SCAN on magnetic insulators, mostly with a U, the highest optical frequency at Γ, without any longitudinal shift, was typically 1% from the measured one and at worst 35% (17 crystals), and the entropy, which lacks the spins' part, up to 22% too low (4). Those tests had phonopy's usual interpolation, and not this one, which hasn't been tested against measurement. It's least sure for the softest sound waves, which it can make too stiff or too soft, and so for the displacements, above all in layers, chains or molecules."}, "notes": ["The force constants are from frozen waves at 6 distinct wavevectors, on a superlattice that is at least 12 Å across.", "Its magnetic state has less symmetry than its space group, as has any distortion that comes with it, which can split modes, and where it makes two kinds of one named point, the softer is listed.", "The LO–TO splitting is from Born charges and ε∞ found by perturbation theory with PBEsol+U, on the crystal as relaxed in PBEsol+U, with a U of 4 eV on Ce, so the longitudinal modes and the highest frequency are less sure than the rest.", "The optical frequencies at Γ are without the shift of the longitudinal modes.", "The sums over the modes are given whether or not the crystal survives to each temperature, and leave out anharmonicity, thermal expansion and the spins' part.", "The forces are those of its calculated ferrimagnetic order at 0 K.", "An instability between the calculated wavevectors could be missed, as could a weak one to a uniform strain.", "The Debye temperature is that of a Debye spectrum with the same mean frequency, and can lie far from the usual one, which rests on the sound waves.", "The remaining notes are on the crystal's structure and ground state.", "A real form can lie above another if it is made at high pressure or temperature. DFT can also misrank two forms, as r²SCAN puts rutile above anatase, and hcp Co above bcc.", "In our tests on UO₂, CeO₂ and CeF₃, the gap in r²SCAN+U was about 1 to 3 eV too narrow (against the measured gaps in Chen and Kaltsoyannis, J. Phys. Chem. C 126, 11426, 2022; Lukens et al., Chemical Science, 2023; and Itoh et al., Journal of Luminescence, 2009).", "r²SCAN+U can choose the wrong magnetic order, or give one to a crystal that really has none."], "caution": "The crystal's structure or ground state is in some doubt; see the notes after the results.", "structure": {"cell": {"a": 7.167, "c": 6.445}, "sites": [["Ce", "3c", 0.5, 0, 0], ["P", "3d", 0.5, 0, 0.5], ["O", "12k", 0.1369, 0.4469, 0.3128]], "relaxed_in": "r²SCAN+U (U = 1 eV on Ce)", "starting_structure": "a calculated one from the Materials Project"}, "values": {"has_imaginary_modes": false, "highest_frequency_cm-1": 1143, "optical_frequencies_at_gamma_cm-1": [35, 105, 112, 112, 116, 116, 118, 130, 151, 151, 179, 180, 187, 187, 197, 205, 214, 214, 216, 224, 224, 230, 230, 252, 367, 367, 409, 451, 493, 493, 518, 518, 538, 557, 571, 571, 608, 622, 622, 971, 971, 983, 993, 994, 994, 1034, 1034, 1038, 1041, 1090, 1090], "highest_longitudinal_frequency_at_gamma_cm-1": 1136, "frequencies_at_zone_boundary_cm-1": {"M": [23, 64, 72, 96, 105, 107, 108, 112, 124, 129, 159, 167, 171, 172, 184, 185, 194, 196, 211, 217, 220, 225, 226, 229, 238, 272, 275, 368, 382, 390, 463, 478, 493, 519, 543, 549, 550, 558, 575, 613, 617, 622, 970, 972, 977, 994, 1008, 1023, 1036, 1049, 1057, 1074, 1092, 1094], "A": [58, 61, 61, 87, 97, 97, 136, 148, 149, 149, 149, 149, 155, 155, 180, 180, 195, 199, 204, 220, 228, 228, 230, 233, 233, 261, 261, 356, 393, 393, 457, 461, 461, 519, 537, 537, 556, 556, 565, 635, 635, 648, 974, 974, 977, 995, 995, 1008, 1019, 1033, 1033, 1052, 1135, 1135], "L": [60, 94, 96, 96, 102, 114, 119, 131, 135, 140, 158, 163, 173, 185, 187, 192, 202, 203, 208, 214, 225, 227, 232, 239, 251, 277, 278, 371, 381, 387, 450, 450, 456, 528, 534, 537, 557, 558, 565, 628, 635, 645, 970, 972, 973, 999, 1012, 1013, 1026, 1031, 1034, 1059, 1114, 1139]}, "dispersion_cm-1": {"(ζ, 0, 0)": {"ζ = 0": [0, 0, 0, 35, 105, 112, 112, 116, 116, 118, 130, 151, 160, 179, 184, 187, 187, 197, 205, 214, 216, 217, 224, 224, 231, 252, 316, 367, 367, 409, 451, 493, 493, 518, 532, 538, 557, 571, 572, 608, 622, 622, 971, 971, 983, 993, 994, 1030, 1034, 1038, 1041, 1090, 1090, 1095], "ζ = 1/4*": [23, 39, 67, 77, 90, 104, 108, 114, 122, 134, 150, 155, 168, 176, 177, 185, 190, 198, 207, 217, 221, 222, 223, 224, 234, 255, 302, 367, 372, 402, 456, 487, 493, 519, 536, 542, 554, 566, 573, 610, 619, 622, 971, 971, 981, 994, 1000, 1028, 1034, 1043, 1049, 1083, 1091, 1095], "ζ = 1/2": [23, 64, 72, 96, 105, 107, 108, 112, 124, 129, 159, 167, 171, 172, 184, 185, 194, 196, 211, 217, 220, 225, 226, 229, 238, 272, 275, 368, 382, 390, 463, 478, 493, 519, 543, 549, 550, 558, 575, 613, 617, 622, 970, 972, 977, 994, 1008, 1023, 1036, 1049, 1057, 1074, 1092, 1094]}, "(ζ, ζ, 0)": {"ζ = 0": [0, 0, 0, 35, 105, 112, 112, 116, 116, 118, 130, 151, 160, 179, 184, 187, 187, 197, 205, 214, 216, 217, 224, 224, 231, 252, 316, 367, 367, 409, 451, 493, 493, 518, 532, 538, 557, 571, 572, 608, 622, 622, 971, 971, 983, 993, 994, 1030, 1034, 1038, 1041, 1090, 1090, 1095], "ζ = 1/3*": [68, 68, 79, 79, 99, 104, 105, 115, 116, 162, 162, 164, 167, 176, 176, 189, 194, 194, 214, 214, 224, 224, 224, 231, 242, 270, 270, 372, 384, 384, 470, 470, 494, 522, 541, 541, 558, 558, 574, 616, 616, 619, 969, 974, 974, 1001, 1013, 1013, 1046, 1046, 1064, 1077, 1085, 1085], "ζ = 1/2": [23, 64, 72, 96, 105, 107, 108, 112, 124, 129, 159, 167, 171, 172, 184, 185, 194, 196, 211, 217, 220, 225, 226, 229, 238, 272, 275, 368, 382, 390, 463, 478, 493, 519, 543, 549, 550, 558, 575, 613, 617, 622, 970, 972, 977, 994, 1008, 1023, 1036, 1049, 1057, 1074, 1092, 1094]}, "(0, 0, ζ)": {"ζ = 0": [0, 0, 0, 35, 105, 112, 112, 116, 116, 118, 130, 151, 151, 179, 180, 187, 187, 197, 214, 214, 216, 224, 224, 230, 231, 252, 313, 367, 367, 409, 451, 493, 493, 518, 518, 538, 557, 571, 571, 622, 622, 639, 971, 971, 983, 993, 994, 994, 1034, 1034, 1038, 1090, 1090, 1136], "ζ = 1/4*": [37, 37, 56, 93, 94, 101, 114, 126, 129, 139, 142, 142, 153, 173, 175, 191, 192, 197, 212, 216, 221, 221, 230, 231, 237, 245, 297, 359, 379, 405, 452, 472, 483, 517, 525, 542, 553, 566, 569, 624, 639, 639, 972, 974, 980, 994, 994, 1000, 1027, 1034, 1036, 1063, 1118, 1138], "ζ = 1/2": [58, 61, 61, 87, 97, 97, 136, 148, 149, 149, 149, 149, 155, 155, 180, 180, 195, 199, 204, 220, 228, 228, 230, 233, 233, 261, 261, 356, 393, 393, 457, 461, 461, 519, 537, 537, 556, 556, 565, 635, 635, 648, 974, 974, 977, 995, 995, 1008, 1019, 1033, 1033, 1052, 1135, 1135]}}, "density_of_states": {"bin_width_cm-1": 100, "percent_of_modes": [9, 24, 17, 6, 6, 11, 6, 0, 0, 7, 12, 3]}, "mean_frequency_cm-1": 456, "mean_frequency_by_element_cm-1": {"Ce": 136, "P": 644, "O": 488}, "debye_temperature_of_the_mean_frequency_K": 874, "widest_gap_cm-1": 321, "branch_groups": [{"branches": 27, "range_cm-1": [0, 316], "kinetic_energy_percent": {"O": 56, "Ce": 33, "P": 11}}, {"branches": 3, "range_cm-1": [356, 409], "kinetic_energy_percent": {"O": 99}}, {"branches": 3, "range_cm-1": [447, 494], "kinetic_energy_percent": {"O": 99}}, {"branches": 6, "range_cm-1": [517, 575], "kinetic_energy_percent": {"O": 75, "P": 24}}, {"branches": 3, "range_cm-1": [608, 648], "kinetic_energy_percent": {"O": 73, "P": 26}}, {"branches": 3, "range_cm-1": [969, 983], "kinetic_energy_percent": {"O": 99}}, {"branches": 9, "range_cm-1": [993, 1143], "kinetic_energy_percent": {"O": 58, "P": 42}}], "zero_point_energy_meV_per_atom": 84.7, "vibrational_free_energy_meV_per_atom": {"50 K": 85, "100 K": 83, "200 K": 73, "298 K": 57, "600 K": -26, "1000 K": -187}, "vibrational_entropy_J_per_K_mol_atoms": {"50 K": 1.5, "100 K": 5.4, "200 K": 12.9, "298 K": 19.0, "600 K": 32.7, "1000 K": 44.4}, "isochoric_heat_capacity_J_per_K_mol_atoms": {"50 K": 3.3, "100 K": 8.1, "200 K": 13.7, "298 K": 17.0, "600 K": 21.8, "1000 K": 23.6}, "isochoric_specific_heat_at_298_K_J_per_g_K": 0.433, "mean_on_site_force_constant_N_per_m": {"Ce": 195, "P": 1015, "O": 326}, "rms_displacement_along_one_axis_at_298_K_Å": {"Ce": 0.075, "P": 0.078, "O": 0.103}, "rms_displacement_along_one_axis_at_0_K_Å": {"Ce": 0.033, "P": 0.041, "O": 0.061}, "rms_displacement_by_axis_at_298_K_Å": {"Ce": {"c": 0.067, "perpendicular to c": 0.079}, "P": {"c": 0.062, "perpendicular to c": 0.085}, "O": {"c": 0.087, "perpendicular to c": 0.11}}}, "measured": ["Measured on CePO4 (P21/c): heat capacity 106.4 J/(mol K) (298 K, calorimetry).", "Measured on CePO4 (P21/c): heat capacity 106.4 J/(mol K), or 17.73 J/(K·mol of atoms) (298 K, calorimetry).", "Measured on CePO4 (monoclinic (monazite type), P21/c): highest zone-centre phonon 1091 cm⁻¹ (powder, infrared spectroscopy).", "Measured on CePO4 (monazite, P21/c): standard entropy 119.97 J/(mol K) (298 K).", "Measured on CePO4 (monazite, P21/c): standard entropy 119.97 J/(mol K), or 19.995 J/(K·mol of atoms) (298 K)."], "ground_state": {"method": "r²SCAN+U", "program": "dft", "energy_above_hull_meV_per_atom": 30, "magnetic_order": "ferrimagnetic", "kind_of_order_is_decided_in_this_method": false}, "notes_on_the_results": {"notes": ["For the interpolation, each force constant, apart from the dipoles' part, which is summed by Ewald's method, is shared among its pair's periodic images, with weights that fall as the seventh power of their distance, and the shares are then adjusted to meet Born and Huang's conditions of rotational invariance and zero stress. That leaves the modes at the superlattice's own wavevectors as they were calculated.", "The zone's boundary is listed only where a wave doubles the cell. The softest mode there has 53% of its kinetic energy on Ce, 31% on O and 15% on P, and moves the atoms mostly perpendicular to c.", "The dispersion's lines are in the reciprocal axes of the conventional cell, and run from Γ up to the wave that doubles the primitive cell. A point with * is interpolated, which is least sure for the lowest branches, and can make a real mode imaginary, or an imaginary one real. At ζ = 0 the longitudinal modes have their shift for that direction. The moments make some equivalent directions unlike. Each line is only one of those, and its indices don't say which.", "The remaining notes are on the crystal's structure and ground state.", "The crystal lies 30 meV per atom above another structure of this formula, a measured one (COD 9001648) in space group P2_1/c.", "The magnetic order is undecided, since the lowest states are too close to rank with confidence.", "The gap depends on the order: in r²SCAN+U and on the same k-points, another state, with opposed spins and no net moment, has a gap that is 0.08 eV wider."]}, "run_times": {"this_property": ["r²SCAN+U single point, 132 runs (spin-polarised): from 36 s (18 atoms, 128 k-points) to 18 min (36 atoms, 64 k-points) on 16 vCPUs, summing to 15 h.", "PBEsol+U single point, 5 runs (18 atoms, spin-polarised): from 42 s (3×3×3 k-mesh, light settings) to 6.2 min (4×4×4 k-mesh) on 4 vCPUs (Intel Xeon), summing to 13 min.", "PBEsol+U search for the lowest filling of the orbitals, 2 runs (18 atoms, spin-polarised, light settings): 18 s (8 k-points) and 2.1 min (12 k-points) on 4 vCPUs (Intel Xeon).", "PBEsol+U relaxation (18 atoms, 4×4×4 k-mesh, spin-polarised, 7 steps): 2.1 min on 16 vCPUs (Intel Xeon).", "PBEsol+U single point with band energies, 2 runs (18 atoms, 126 k-points, spin-polarised): 83 s (bands at 33 k-points) and 89 s (bands at 59 k-points) on 16 vCPUs (Intel Xeon).", "PBEsol+U DFPT permittivity and Born charges with their ground state (18 atoms, 36 k-points, spin-polarised): 3.9 min on 16 vCPUs (Intel Xeon).", "phonopy, phonon spectrum and thermal properties from given force constants (18 atoms): 14 s on 4 vCPUs (Intel Xeon).", "phonopy, phonon spectrum and thermal properties from given force constants (18 atoms): 35 s on 1 vCPU (Intel Xeon).", "phonopy, phonon density of states from given force constants (18 atoms): 11 s on 1 vCPU (Intel Xeon).", "phonopy, phonon dispersion from given force constants (18 atoms): 1 s on 1 vCPU (Intel Xeon).", "Together these used 247 vCPU-hours."]}}